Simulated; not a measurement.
{"material": "amorphous SiO₂/largely crystalline HfO₂ with an oxide layer of 75% Y and 25% Eu", "family": "dipole layers between amorphous silica and largely crystalline hafnia", "design": {"dopant": "Y", "codopant": "Eu", "share": 25}, "added_cations_1e14_per_cm2": {"Eu": 1.81, "Y": 5.44}, "method": "Learned potentials made this structure. NEP89 quenched the two films, and PET-MAD relaxed them, and then, with every mass set to 25 u, melted the middle of the stack at 5000 K, held it at 3200 K for 4.5 ps, cooled it to 1400 K in 9 ps and then to 100 K, and relaxed it. r²SCAN in VASP at 420 eV (PAW, Γ point, dipole correction) then relaxed it for up to 12 steps, towards 0.12 eV/Å. Atoms tagged 0 stayed where the potentials put them, and those tagged 2 moved as one body. A threshold shift is the vacuum step of a blank, which is the same stack with a layer of HfO₂, less this stack's. The learned potential is poor for open 4f shells, so it melted Y in place of Eu, and only the DFT relaxation tells the two apart. There Eu is trivalent, with its 4f electrons held in the core, so their levels are left out of the gap. Our DFT code has no PAW file of Eu, Gd or Yb with 4f in the core, so VASP calculated these cells. The undoped ones are our DFT code's.", "check_against_measurements": "This method missed its check: for six elements, differences between mean shifts were 0.32 V off, where 0.25 was allowed and predicting no change gives 0.44. That supports a large change's direction, and not its size. The other quantities are unchecked. No measured shift was compared for Eu. Measured with Y alone, in other stacks: −0.14 V for 0.1 nm of its oxide, and −0.22 V for 0.7 nm (Zheng et al., IEEE Transactions on Electron Devices, 2022).", "limits": "There is no silicon channel, gate metal or fixed charge, and the layer was put at the interface by hand. The potentials have no explicit long-range electrostatics. PET-MAD's energies favour large dipoles more than r²SCAN's do, so it probably exaggerates differences between layers. The slab's free faces can set its gap. The melt's height is fixed by an assumed volume for each oxide, which the added thickness mostly repeats.", "note": "This is one small glass. Its step scatters from glass to glass by 0.6 to 1.2 V, depending on the layer, so only the mean of many is a prediction. A state's shares are of its weight inside VASP's PAW spheres, and another division would give other shares.", "zero_of_the_shifts": "The blank only adds HfO₂ to HfO₂, which should shift nothing, yet its vacuum step lies 0.26 ± 0.05 V from that of the stack with no layer, for an unknown cause. So the zero of these shifts is unsure by about that much, and those from the blank were mostly more negative than the measured ones.", "threshold_shift_of_all_cells_V": {"mean": -0.601, "standard_error": 0.073, "cells": 128, "mean_from_the_stack_with_no_layer": -0.336}, "r2SCAN": {"vacuum_step_hafnia_less_silica_eV": -2.03, "slab_gap_eV": 3.968, "highest_filled_state_shares": {"O": 0.92, "Si": 0.0, "Hf": 0.05, "Y": 0.01, "Eu": 0.02}, "lowest_empty_state_shares": {"O": 0.14, "Si": 0.0, "Hf": 0.85, "Y": 0.01, "Eu": 0.0}, "threshold_shift_V": 0.086, "largest_force_left_eV_per_angstrom": 0.175, "dopants": {"Eu": {"effective_coordination_number": 6.04, "oxygen_bond_angstrom": 2.362, "share_of_its_oxygens_on_Si": 0.64, "share_of_its_oxygens_on_Hf": 0.5}, "Y": {"effective_coordination_number": 5.0, "oxygen_bond_angstrom": 2.225, "share_of_its_oxygens_on_Si": 0.62, "share_of_its_oxygens_on_Hf": 0.42}}, "Si_O_Si_bridges": 37, "oxygens_on_one_Si": 22, "O_O_bonds": 0}, "structure_from_the_learned_potentials": {"cell_angstrom": [10.5, 10.5, 29.0], "elements": "O O O O O Si Si O Si Si Si Si O O O O O O Si O O O Si O Si Si O Si Si O O O O O O Si O O O O Si O O O O Si Si Si O O O Si Si Si O O O O O O O Si O O O Si O O Si Si O O Hf Hf O Hf Hf O Hf O O O O O Hf O O O O Hf O O Hf Hf Hf Hf Hf O Hf O O Hf Hf O O O O O O O O Hf O O Hf O Hf O O O O O Hf O O Hf O O O O O Hf O O O O Hf O Hf O O O Hf O O O O O O Y O Y Y O O O Y Eu O O Y O Eu Y", "tags": "11100010101011010011110001001100010111001110101101010011110111000111000021212112221112111112212111112221211122222222222121111112212221112112122211111111111111111111", "positions_angstrom": [[7.261, 0.641, 9.845], [1.145, 8.024, 9.405], [7.689, 0.108, 18.854], [3.056, 2.138, 5.246], [9.836, 2.84, 7.539], [6.588, 8.017, 8.496], [9.253, 8.133, 11.339], [6.633, 6.939, 7.291], [2.741, 8.235, 9.255], [5.746, 5.693, 6.803], [5.94, 5.394, 13.635], [9.728, 3.36, 5.984], [9.16, 9.531, 10.501], [3.961, 5.619, 18.71], [7.892, 8.933, 8.341], [9.831, 1.964, 11.982], [4.562, 0.267, 6.413], [6.863, 2.815, 7.479], [6.308, 7.419, 11.604], [1.724, 0.804, 12.058], [6.755, 2.093, 12.201], [6.354, 7.456, 9.992], [1.737, 2.535, 6.08], [1.404, 1.349, 7.156], [3.181, 6.99, 6.659], [0.566, 6.564, 9.773], [0.522, 5.616, 8.488], [4.098, 9.515, 7.28], [7.603, 0.084, 17.215], [5.947, 0.25, 17.159], [2.936, 9.624, 8.432], [5.341, 8.984, 8.169], [10.031, 4.957, 6.11], [2.293, 9.704, 14.014], [1.696, 6.51, 6.258], [0.738, 1.948, 11.26], [3.432, 8.242, 10.677], [8.166, 10.013, 13.948], [3.284, 7.019, 8.294], [5.412, 4.876, 8.165], [1.616, 0.668, 13.733], [0.617, 1.665, 9.659], [5.684, 6.018, 12.133], [1.871, 3.975, 6.848], [5.615, 8.583, 12.511], [6.883, 3.196, 5.884], [1.277, 4.828, 12.069], [1.967, 5.58, 14.948], [3.531, 8.483, 6.157], [2.198, 5.194, 13.358], [0.426, 2.668, 5.124], [4.853, 0.242, 15.969], [5.512, 3.273, 8.279], [0.095, 1.511, 8.111], [9.598, 6.886, 10.358], [7.874, 7.624, 12.086], [1.54, 5.86, 10.859], [5.788, 6.507, 14.797], [6.562, 4.777, 5.755], [4.8, 0.825, 11.36], [1.633, 3.313, 11.55], [8.454, 10.199, 9.181], [9.449, 0.382, 8.014], [4.343, 6.039, 6.079], [8.344, 2.953, 5.276], [6.198, 1.514, 10.777], [5.651, 2.739, 9.802], [0.429, 6.027, 15.14], [0.892, 5.282, 6.95], [4.426, 1.811, 6.037], [4.299, 2.592, 7.46], [5.72, 2.302, 5.189], [7.522, 1.802, 23.446], [0.592, 5.509, 19.311], [2.27, 0.658, 23.865], [0.721, 8.831, 19.734], [4.022, 1.809, 23.446], [0.088, 0.584, 14.263], [9.467, 7.301, 16.91], [2.266, 5.912, 23.873], [0.519, 3.062, 21.867], [9.27, 8.352, 23.815], [8.326, 1.284, 16.44], [2.539, 9.684, 20.287], [4.048, 3.527, 19.517], [5.774, 0.658, 23.869], [9.339, 3.51, 14.909], [0.552, 2.911, 18.062], [2.051, 4.205, 20.103], [7.364, 1.974, 19.987], [6.648, 5.337, 17.323], [0.517, 5.587, 22.059], [4.017, 7.062, 23.443], [0.684, 1.849, 19.757], [9.27, 9.72, 22.337], [7.279, 5.419, 19.123], [7.398, 8.651, 19.76], [5.836, 4.303, 20.252], [9.883, 9.126, 14.302], [7.707, 3.341, 18.692], [9.267, 5.91, 23.876], [0.519, 1.805, 23.446], [5.771, 9.723, 22.34], [9.309, 1.729, 20.256], [5.769, 5.914, 23.873], [2.795, 1.754, 19.296], [0.454, 7.465, 18.306], [4.18, 3.273, 17.543], [7.522, 0.337, 22.048], [5.769, 3.1, 23.82], [9.27, 3.097, 23.829], [2.269, 9.726, 22.337], [2.266, 8.353, 23.809], [0.518, 8.313, 21.856], [7.52, 7.059, 23.445], [0.518, 0.34, 22.051], [9.269, 4.469, 22.354], [7.529, 3.06, 21.867], [5.766, 8.354, 23.815], [6.064, 7.01, 19.843], [4.02, 8.314, 21.857], [9.805, 5.373, 17.551], [9.271, 5.317, 14.095], [1.948, 6.956, 20.096], [9.368, 5.072, 20.188], [4.056, 0.131, 19.146], [3.47, 0.417, 16.886], [7.524, 8.309, 21.859], [4.018, 5.586, 22.06], [7.964, 9.093, 16.648], [4.023, 0.34, 22.053], [5.769, 4.474, 22.351], [2.271, 3.1, 23.821], [2.502, 1.849, 14.386], [8.24, 7.282, 18.574], [2.983, 6.739, 15.496], [0.518, 7.061, 23.443], [0.645, 0.104, 18.814], [3.953, 7.322, 19.757], [9.268, 0.653, 23.867], [9.3, 9.183, 20.316], [7.521, 5.586, 22.059], [2.266, 4.473, 22.35], [4.021, 3.062, 21.864], [8.715, 7.271, 14.904], [7.437, 4.823, 13.583], [5.577, 9.583, 20.2], [10.223, 4.95, 12.459], [2.41, 4.349, 15.882], [6.696, 8.457, 14.627], [4.909, 4.24, 14.1], [2.605, 8.721, 16.195], [2.377, 2.417, 16.759], [0.32, 8.677, 16.029], [5.321, 1.686, 19.663], [4.741, 9.236, 15.374], [4.481, 2.387, 13.199], [8.522, 1.743, 13.642], [10.313, 8.331, 12.545], [5.231, 1.252, 14.794], [9.13, 3.268, 17.057], [3.73, 8.614, 18.248], [4.612, 5.248, 16.532], [3.735, 9.584, 12.165]]}, "structure_after_r2SCAN": {"cell_angstrom": [10.5, 10.5, 29.0], "elements": "O O O O O Si Si O Si Si Si Si O O O O O O Si O O O Si O Si Si O Si Si O O O O O O Si O O O O Si O O O O Si Si Si O O O Si Si Si O O O O O O O Si O O O Si O O Si Si O O Hf Hf O Hf Hf O Hf O O O O O Hf O O O O Hf O O Hf Hf Hf Hf Hf O Hf O O Hf Hf O O O O O O O O Hf O O Hf O Hf O O O O O Hf O O Hf O O O O O Hf O O O O Hf O Hf O O O Hf O O O O O O Y O Y Y O O O Y Eu O O Y O Eu Y", "tags": "11100010101011010011110001001100010111001110101101010011110111000111000021212112221112111112212111112221211122222222222121111112212221112112122211111111111111111111", "positions_angstrom": [[7.292, 0.643, 9.794], [1.158, 8.052, 9.374], [8.115, 0.119, 18.457], [3.056, 2.138, 5.246], [9.836, 2.84, 7.539], [6.588, 8.017, 8.496], [9.365, 8.161, 11.334], [6.633, 6.939, 7.291], [2.76, 8.244, 9.26], [5.746, 5.693, 6.803], [6.29, 5.166, 13.435], [9.728, 3.36, 5.984], [9.189, 9.529, 10.478], [4.461, 5.587, 18.449], [7.892, 8.933, 8.341], [9.974, 2.085, 11.94], [4.562, 0.267, 6.413], [6.863, 2.815, 7.479], [6.462, 7.264, 11.531], [1.822, 0.828, 11.995], [6.763, 2.159, 12.082], [6.432, 7.387, 9.948], [1.737, 2.535, 6.08], [1.404, 1.349, 7.156], [3.181, 6.99, 6.659], [0.644, 6.572, 9.75], [0.522, 5.616, 8.488], [4.098, 9.515, 7.28], [7.887, 0.136, 16.835], [6.215, 0.203, 16.861], [2.936, 9.624, 8.432], [5.341, 8.984, 8.169], [10.031, 4.957, 6.11], [2.484, 9.793, 13.963], [1.696, 6.51, 6.258], [0.865, 1.976, 11.202], [3.451, 8.238, 10.679], [8.235, 10.058, 13.697], [3.284, 7.019, 8.294], [5.412, 4.876, 8.165], [1.735, 0.711, 13.659], [0.67, 1.661, 9.627], [6.0, 5.77, 11.944], [1.871, 3.975, 6.848], [5.697, 8.364, 12.426], [6.883, 3.196, 5.884], [1.526, 4.824, 11.92], [2.264, 5.59, 14.776], [3.531, 8.483, 6.157], [2.481, 5.139, 13.202], [0.426, 2.668, 5.124], [5.091, 0.196, 15.673], [5.512, 3.273, 8.279], [0.095, 1.511, 8.111], [9.707, 6.875, 10.408], [7.997, 7.579, 12.078], [1.746, 5.881, 10.729], [6.226, 6.35, 14.532], [6.562, 4.777, 5.755], [4.881, 0.737, 11.302], [1.856, 3.301, 11.418], [8.476, 10.188, 9.16], [9.449, 0.382, 8.014], [4.343, 6.039, 6.079], [8.344, 2.953, 5.276], [6.229, 1.497, 10.707], [5.613, 2.721, 9.788], [0.711, 6.034, 14.953], [0.892, 5.282, 6.95], [4.426, 1.811, 6.037], [4.299, 2.592, 7.46], [5.72, 2.302, 5.189], [8.036, 1.796, 23.054], [1.134, 5.467, 19.026], [2.784, 0.652, 23.474], [1.231, 8.761, 19.368], [4.536, 1.803, 23.054], [0.224, 0.623, 14.218], [9.992, 7.131, 16.597], [2.78, 5.906, 23.482], [1.033, 3.056, 21.475], [9.784, 8.346, 23.423], [8.498, 1.399, 16.058], [3.018, 9.678, 19.926], [4.562, 3.5, 19.203], [6.288, 0.652, 23.477], [9.75, 3.589, 14.747], [1.037, 2.828, 17.839], [2.599, 4.218, 19.786], [7.858, 1.943, 19.65], [7.172, 5.322, 17.018], [1.031, 5.581, 21.667], [4.531, 7.056, 23.051], [1.177, 1.708, 19.462], [9.784, 9.714, 21.945], [7.809, 5.409, 18.799], [7.912, 8.646, 19.369], [6.337, 4.311, 19.898], [9.94, 9.25, 14.25], [8.215, 3.343, 18.42], [9.781, 5.904, 23.484], [1.033, 1.799, 23.054], [6.285, 9.717, 21.949], [9.794, 1.614, 19.905], [6.283, 5.908, 23.481], [3.289, 1.731, 19.018], [1.039, 7.378, 17.938], [4.663, 3.228, 17.242], [8.036, 0.331, 21.656], [6.283, 3.094, 23.429], [9.784, 3.091, 23.437], [2.783, 9.72, 21.945], [2.78, 8.347, 23.417], [1.032, 8.307, 21.464], [8.034, 7.053, 23.054], [1.032, 0.334, 21.659], [9.783, 4.463, 21.962], [8.043, 3.054, 21.475], [6.28, 8.348, 23.423], [6.59, 7.017, 19.468], [4.534, 8.308, 21.465], [10.32, 5.269, 17.343], [9.507, 5.325, 13.913], [2.472, 6.948, 19.785], [9.878, 5.042, 19.872], [4.553, 0.122, 18.804], [3.767, 0.359, 16.658], [8.038, 8.303, 21.467], [4.532, 5.58, 21.668], [8.311, 9.191, 16.227], [4.537, 0.334, 21.661], [6.283, 4.468, 21.959], [2.785, 3.094, 23.429], [2.603, 1.932, 14.268], [8.777, 7.269, 18.226], [3.283, 6.785, 15.213], [1.032, 7.055, 23.051], [1.165, 0.018, 18.424], [4.472, 7.302, 19.448], [9.782, 0.647, 23.475], [9.809, 9.168, 19.924], [8.035, 5.58, 21.668], [2.78, 4.467, 21.958], [4.535, 3.056, 21.472], [8.984, 7.211, 14.74], [7.755, 4.492, 13.4], [6.084, 9.568, 19.827], [10.483, 4.989, 12.314], [2.706, 4.416, 15.78], [6.932, 8.379, 14.392], [5.175, 4.13, 13.961], [2.832, 8.713, 16.028], [2.8, 2.418, 16.53], [0.588, 8.677, 15.812], [5.831, 1.665, 19.327], [4.98, 9.203, 15.058], [4.471, 2.42, 12.958], [8.529, 1.904, 13.544], [10.426, 8.427, 12.524], [5.318, 1.27, 14.531], [9.641, 3.195, 16.824], [4.211, 8.561, 17.941], [5.036, 5.25, 16.266], [3.909, 9.5, 12.202]]}, "run_times": ["melt and quench of 2 cells with the learned potential PET-MAD, 64 runs (164 atoms): 2,312 to 5,777 s each on 4 vCPUs (AMD EPYC, Intel Xeon).", "r²SCAN relaxation in VASP, 128 runs (164 atoms): 1,114 to 4,416 s each on 16 vCPUs (AMD EPYC, Intel Xeon).", "HSE06 single point in VASP, 4 runs (164 atoms): 1,417 to 2,151 s each on 16 vCPUs (AMD EPYC)."]}